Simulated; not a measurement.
{"formula": "Li2CeP2", "space_group": "P-3m1", "property": "phonon spectrum", "method": {"name": "harmonic phonons by finite displacements in r²SCAN", "program": "The DFT code for the forces and phonopy 4.13 for the interpolation, with our own scripts for the force constants and sums", "known_error": "In our tests of r²SCAN on insulators without moments, the highest optical frequency at Γ, without any longitudinal shift, was typically 1.3% from the measured one (91 crystals) and the entropy at 298 K 1.2% (62), with nine in ten within about 6 and 4%, but one soft polar mode was 30% too low."}, "notes": ["The force constants are from frozen waves at 8 distinct wavevectors, on a superlattice that is at least 13 Å across.", "The LO–TO splitting is from Born charges and ε∞ found by perturbation theory with r²SCAN.", "The optical frequencies at Γ are without the shift of the longitudinal modes.", "The sums over the modes are given whether or not the crystal survives to each temperature, and leave out anharmonicity and thermal expansion.", "An instability between the calculated wavevectors could be missed, as could a weak one to a uniform strain.", "The Debye temperature is that of a Debye spectrum with the same mean frequency, and can lie far from the usual one, which rests on the sound waves.", "The dispersion's lines are in the reciprocal axes of the conventional cell, and run from Γ up to the wave that doubles the primitive cell. A point with * is interpolated, which is least sure for the lowest branches, and can make a real mode imaginary. At ζ = 0 the longitudinal modes have their shift for that direction.", "The remaining notes are on the crystal's structure and ground state.", "r²SCAN leaves the 4f electron of trivalent Ce at the Fermi level, which can make an insulator a metal. A partly filled 4f shell has several states in r²SCAN, and a calculation can end in one that is up to 0.1 eV per atom above the lowest."], "caution": "The crystal's structure or ground state is in some doubt; see the notes after the results.", "values": {"has_imaginary_modes": false, "highest_frequency_cm-1": 411, "optical_frequencies_at_gamma_cm-1": [179, 179, 191, 191, 241, 271, 316, 316, 344, 349, 349, 364], "highest_longitudinal_frequency_at_gamma_cm-1": 410, "frequencies_at_zone_boundary_cm-1": {"A": [52, 52, 92, 162, 162, 198, 198, 207, 286, 316, 316, 349, 349, 369, 411], "L": [94, 108, 137, 181, 212, 224, 230, 245, 280, 285, 295, 306, 349, 365, 383], "M": [96, 110, 149, 184, 207, 215, 234, 245, 276, 295, 296, 305, 351, 364, 375]}, "dispersion_cm-1": {"(ζ, 0, 0)": {"ζ = 0": [0, 0, 0, 179, 191, 191, 214, 241, 271, 316, 344, 349, 349, 363, 364], "ζ = 1/8*": [36, 41, 65, 180, 193, 198, 217, 235, 268, 313, 333, 349, 349, 358, 372], "ζ = 1/4": [68, 74, 116, 183, 199, 212, 223, 229, 261, 305, 321, 333, 350, 363, 376], "ζ = 3/8*": [89, 99, 143, 185, 204, 215, 227, 249, 254, 298, 309, 315, 351, 364, 376], "ζ = 1/2": [96, 110, 149, 184, 207, 215, 234, 245, 276, 295, 296, 305, 351, 364, 375]}, "(ζ, ζ, 0)": {"ζ = 0": [0, 0, 0, 179, 191, 191, 214, 241, 271, 316, 344, 349, 349, 363, 364], "ζ = 1/6*": [75, 88, 125, 186, 204, 216, 222, 232, 257, 303, 318, 326, 352, 365, 374], "ζ = 1/4": [94, 118, 142, 195, 217, 219, 232, 243, 257, 290, 305, 306, 356, 367, 370], "ζ = 1/3*": [99, 137, 137, 201, 224, 224, 234, 234, 271, 287, 297, 297, 358, 366, 366], "ζ = 1/2": [96, 110, 149, 184, 207, 215, 234, 245, 276, 295, 296, 305, 351, 364, 375]}, "(0, 0, ζ)": {"ζ = 0": [0, 0, 0, 179, 179, 191, 191, 255, 271, 316, 316, 349, 349, 364, 410], "ζ = 1/8*": [19, 19, 31, 176, 176, 193, 193, 246, 276, 316, 316, 349, 349, 365, 410], "ζ = 1/4*": [36, 36, 60, 170, 170, 196, 196, 230, 282, 316, 316, 349, 349, 366, 411], "ζ = 3/8*": [48, 48, 83, 164, 164, 198, 198, 214, 285, 316, 316, 349, 349, 368, 411], "ζ = 1/2": [52, 52, 92, 162, 162, 198, 198, 207, 286, 316, 316, 349, 349, 369, 411]}}, "density_of_states": {"bin_width_cm-1": 25, "percent_of_modes": [0, 1, 2, 8, 5, 5, 1, 7, 15, 10, 6, 7, 12, 4, 14, 4, 0]}, "mean_frequency_cm-1": 244, "mean_frequency_by_element_cm-1": {"Li": 321, "Ce": 125, "P": 227}, "debye_temperature_of_the_mean_frequency_K": 468, "widest_gap_cm-1": 13, "branch_groups": [{"branches": 3, "range_cm-1": [0, 149], "kinetic_energy_percent": {"Ce": 83, "P": 15}}, {"branches": 12, "range_cm-1": [162, 411], "kinetic_energy_percent": {"Li": 49, "P": 46}}], "zero_point_energy_meV_per_atom": 45.4, "vibrational_free_energy_meV_per_atom": {"50 K": 45, "100 K": 43, "200 K": 31, "298 K": 10, "600 K": -96, "1000 K": -294}, "vibrational_entropy_J_per_K_mol_atoms": {"50 K": 1.5, "100 K": 6.1, "200 K": 16.6, "298 K": 24.8, "600 K": 41.1, "1000 K": 53.6}, "isochoric_heat_capacity_J_per_K_mol_atoms": {"50 K": 3.4, "100 K": 10.6, "200 K": 19.1, "298 K": 22.0, "600 K": 24.2, "1000 K": 24.7}, "isochoric_specific_heat_at_298_K_J_per_g_K": 0.509, "mean_on_site_force_constant_N_per_m": {"Li": 43, "Ce": 155, "P": 100}, "rms_displacement_along_one_axis_at_298_K_Å": {"Li": 0.122, "Ce": 0.076, "P": 0.086}, "rms_displacement_along_one_axis_at_0_K_Å": {"Li": 0.09, "Ce": 0.034, "P": 0.052}, "rms_displacement_by_axis_at_298_K_Å": {"Li": {"c": 0.115, "perpendicular to c": 0.125}, "Ce": {"c": 0.085, "perpendicular to c": 0.071}, "P": {"c": 0.088, "perpendicular to c": 0.086}}}, "structure": {"cell": {"a": 4.152, "c": 6.656}, "sites": [["Li", "2d", "1/3", "2/3", 0.3787], ["Ce", "1a", 0, 0, 0], ["P", "2d", "1/3", "2/3", 0.7687]], "relaxed_in": "r²SCAN", "starting_structure": "a calculated one from the Materials Project"}, "ground_state": {"method": "r²SCAN", "program": "dft", "energy_above_hull_meV_per_atom": 10, "magnetic_order": "none"}, "notes_on_the_results": {"notes": ["The zone's boundary is listed only where a wave doubles the cell. The softest mode there has 76% of its kinetic energy on Ce and 22% on P, and moves the atoms mostly perpendicular to c. Ce moves furthest.", "The remaining notes are on the crystal's structure and ground state.", "At its size, the gap in r²SCAN is typically 20 to 40% too narrow, by our tests, and can be under half the real one.", "Its Ce comes out tetravalent, with no moment, which is doubtful in a compound without N, O, F or Cl: in our tests Ce was trivalent in all 30 such compounds that had a gap and a measured structure, though most of their formulas ask for that. So the real crystal, if it exists, may have moments on Ce, and then a narrower gap or none, whatever the method's usual error."]}, "run_times": {"this_property": ["r²SCAN single point, 40 runs: from 12 s (5 atoms, 864 k-points) to 35 s (20 atoms, 216 k-points) on 16 vCPUs (AMD EPYC), summing to 15 min.", "r²SCAN DFPT permittivity and Born charges with their ground state (5 atoms, 288 k-points, 288-point k-mesh for the field's response in a reduced basis, 1,920-point k-mesh for the sum of the electric susceptibility): 3.7 min on 4 vCPUs (Intel Xeon Platinum 8488C).", "phonopy, phonon spectrum and thermal properties from given force constants (5 atoms): 2 s on 4 vCPUs (AMD EPYC).", "phonopy, phonon density of states from given force constants (5 atoms): 2 s on 4 vCPUs (AMD EPYC).", "phonopy, phonon dispersion from given force constants (5 atoms): 1 s on 4 vCPUs (AMD EPYC).", "Together these used 4.4 vCPU-hours."]}}